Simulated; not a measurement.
{"formula": "TiPtIn", "space_group": "P-62m", "property": "Bader charges", "method": {"name": "r²SCAN, with Bader's analysis of the density", "program": "our DFT code", "known_error": "In our tests on over 100 crystals, our DFT code's and VASP's mean charges of an element differed by 0.01 e in the median, and by about 0.3 e at most, in perchlorates, where our DFT code's match a calculation with all the electrons."}, "notes": ["Sites are numbered by element in the order of the structure's list, and are given only where an element's atoms differ by 0.05 e or more.", "A Bader charge is not an oxidation state: in a salt it's usually smaller, and in an alloy it also counts how the atoms share the space.", "Our own script averages the atoms' charges, and gives any maximum of the density on a bond between two like atoms of a non-metal or metalloid to those atoms.", "Electrons between the atoms, as in an electride, count as an atom's unless the density has a maximum there.", "The values leave out spin–orbit coupling.", "The remaining notes are on the crystal's structure and ground state.", "r²SCAN can give a metal moments that are too large, or that the real one lacks, and can choose the wrong order."], "values": {"mean_charges_e": {"Ti": 1.42, "Pt": -1.64, "In": 0.22}, "charges_of_unlike_sites_e": {"Pt1": -1.5, "Pt2": -1.71}, "mean_basin_volumes_Å3": {"Ti": 11.2, "Pt": 23.7, "In": 17.9}}, "structure": {"cell": {"a": 7.582, "c": 3.18}, "sites": [["Ti", "3f", 0.382, 0, 0], ["Pt", "1a", 0, 0, 0], ["Pt", "2d", "1/3", "2/3", 0.5], ["In", "3g", 0.7133, 0, 0.5]], "relaxed_in": "r²SCAN", "starting_structure": "a calculated one from the Alexandria database"}, "ground_state": {"method": "r²SCAN", "program": "our DFT code", "energy_above_hull_meV_per_atom": 57, "magnetic_order": "antiferromagnetic"}, "run_times": {"this_property": ["Our DFT code, r²SCAN single point with Bader charges (18 atoms, 360 k-points, spin-polarised): 1.7 min on 16 vCPUs (Intel Xeon)."]}}